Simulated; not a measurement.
{"formula": "Cu4GaGe", "space_group": "Cmcm", "property": "plasma frequency and Fermi velocity", "method": {"name": "r²SCAN", "program": "The DFT code and BoltzTraP2 26.3.1", "known_error": "In our tests on 28 metals, its plasma frequencies missed the measured ones by 13% in the median and were mostly too high, most of all in the magnets Fe and FeSn, at 1.7 and 2.6 times the measured."}, "notes": ["BoltzTraP2 interpolated the bands from 1573 irreducible k-points. The sums over the Fermi surface are at 300 K, without spin–orbit coupling. The plasma frequency is Drude's, unscreened. All electrons are taken to have one mean free path λ, which isn't calculated. Correlations that make electrons heavier are left out."], "values": {"plasma_frequency_eV": 6.9, "rms_fermi_velocity_1e5_m_per_s": 9.11, "resistivity_times_mean_free_path_1e-16_ohm_m2": 9.84, "lowest_plasma_frequency_eV": 5.7, "highest_plasma_frequency_eV": 7.51, "resistivity_times_mean_free_path_along_best_axis_1e-16_ohm_m2": 8.54, "resistivity_times_mean_free_path_along_worst_axis_1e-16_ohm_m2": 14.1}, "structure": {"cell": {"a": 3.668, "b": 17.198, "c": 5.054}, "sites": [["Cu", "4a", 0, 0, 0], ["Cu", "4c", 0, 0.423, 0.25], ["Cu", "8f", 0, 0.1508, 0.5026], ["Ga", "4c", 0, 0.2727, 0.25], ["Ge", "4c", 0, 0.5791, 0.25]], "relaxed_in": "r²SCAN", "starting_structure": "a calculated one from the Alexandria database"}, "ground_state": {"method": "r²SCAN", "program": "dft", "energy_above_hull_meV_per_atom": 71, "magnetic_order": "none"}, "notes_on_the_results": {"notes": ["The plasma frequency is 7.51 eV along a, 7.35 along c and 5.70 along b, with a root mean square of 6.90. On their own k-mesh, these sums have 0.29 states per eV and atom at the Fermi level.", "The resistivity times λ is 8.54 × 10⁻¹⁶ Ω m² along a, 8.58 along c and 14.1 along b, with a harmonic mean of 9.84."]}, "run_times": {"this_property": ["r²SCAN single point with band energies, 8 runs (12 atoms, 336 k-points): from 15 s (bands at 96 k-points) to 47 s (bands at 786 k-points) on 16 vCPUs (Intel Xeon), summing to 4.3 min.", "BoltzTraP2, band interpolation and Boltzmann transport, 4 runs (12 atoms, 8 bands): from 19 s (600 irreducible k-points) to 34 s (1,573 irreducible k-points) on 4 vCPUs (Intel Xeon), summing to 1.8 min.", "Together these used 76 vCPU-minutes."]}}